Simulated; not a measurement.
{"formula": "Sc5Ru4Ir", "space_group": "P4/mmm", "property": "optical response and colour of a metal", "method": {"name": "r²SCAN", "program": "dft", "known_error": "In our tests on 21 metals, its reflectance near 633 nm missed the measured one by 4 percentage points in the median, but by 19 to 28 in copper, TiN and AuAl₂, and in an earlier test by 38 in VN."}, "notes": ["The spectrum is that of independent particles, without local fields or spin–orbit coupling. The free electrons' damping isn't calculated, but taken as 0.1 eV. The transitions between bands are smeared by 0.1 eV, and their lifetimes, which would smooth peaks and dips, are left out.", "A reflectance is a flat surface's at normal incidence, and the colour is that of its mirror reflection in daylight. They and ε are means over polarisations. The film is free-standing and has that mean ε, and the sunlight is AM1.5G. The sphere is far smaller than the wavelength, and a value for a range is a mean over photon energy. The dip is the lowest clear local minimum from 390 to 750 nm, and its place is only rough.", "The lowest plasmon is taken as the first energy at which ε₁ rises through zero with an ε₂ under 2, or under 5 if that zero is sharp. The strongest peak of energy loss can lie far higher. Over 8 eV ε₁ often grazes zero, so the plasmon can be many eV wide, and another zero could have counted. Its energy hasn't been tested against measurement."], "structure": {"cell": {"a": 3.194, "c": 15.986}, "sites": [["Sc", "1a", 0, 0, 0], ["Sc", "2g", 0, 0, 0.1993], ["Sc", "2g", 0, 0, 0.3979], ["Ru", "2h", 0.5, 0.5, 0.1002], ["Ru", "2h", 0.5, 0.5, 0.3], ["Ir", "1d", 0.5, 0.5, 0.5]], "relaxed_in": "r²SCAN", "starting_structure": "a calculated one from the Alexandria database"}, "values": {"unscreened_plasma_energy_of_free_electrons_eV": 6.67, "least_unscreened_plasma_energy_over_polarisations_eV": 6.31, "polarisation_of_plasmon_and_onset": "none, as they are those of the mean ε", "lowest_plasmon_eV": 11.39, "interband_onset_eV": null, "reflectance_percent": {"450 nm": 38, "550 nm": 41, "633 nm": 34, "650 nm": 35}, "permittivity_at_633_nm": {"ε1": 2.7, "ε2": 7.9}, "dip_in_reflectance": {"wavelength_nm": 630, "reflectance_percent": 34}, "interband_ε2": {"0.5 eV": 35, "0.75 eV": 18, "1 eV": 14, "1.25 eV": 9.2, "1.5 eV": 6.4, "2 eV": 7.9, "3 eV": 12, "5 eV": 13}, "colour_CIELAB": {"L*": 69, "a*": -6, "b*": 0, "C*": 6}, "sunlight_absorbed_by_an_opaque_piece_percent": 39, "daylight_through_a_10_nm_film_percent": 37, "width_of_hyperbolic_range_eV": 0.0, "absorption_of_a_small_sphere_in_water_um2_per_um3": {"400 to 700 nm": 16, "700 to 1350 nm": 8.7}, "mean_interband_ε2_from_800_to_2500_nm": 15}, "ground_state": {"method": "r²SCAN", "program": "dft", "energy_above_hull_meV_per_atom": 10, "magnetic_order": "none"}, "notes_on_the_results": {"notes": ["The free electrons' plasma energy is 6.67 eV (6.8 across c and 6.3 along c). The mean ε₁ first rises through zero at 1.85 eV, but with an ε₂ of 6.9 that is too damped to count as a plasmon. The lowest zero that is sharp, or has little loss, is the plasmon at 11.39 eV.", "Up to 8 eV, the mean ε₂ of the transitions between bands has a local peak of 20 at 4.4 eV. It is already over 1 at 0.3 eV, the lowest energy that is looked at, so no onset is given. A clear window, in which it stays under 1 just above the plasmon, is looked for only where the plasmon lies under 5 eV.", "Between 0.5 and 5 eV, a small sphere of it in water absorbs with its most prominent peak at 1.79 eV, where its cross-section for each volume is 25 μm² per μm³ and ε is −3.7 + 6.9i for the polarisation that absorbs most. By 5 eV that cross-section has risen further, to 41. The sphere's plasmon needs ε₁ near −3.5 and a small ε₂.", "From 1.74 eV to 1.91 eV, ε₁ is negative for one polarisation and positive for another. But to count as hyperbolic it has to be larger in size than ε₂ in both, and no such range is 0.05 eV wide. Within that stretch it comes nearest at 1.82 eV, where ε is −2.8 + 6.8i across c and 2.5 + 6.7i along c."]}, "run_times": {"this_property": ["r²SCAN single point with independent-particle optics (10 atoms, 392 k-points, 170 bands, k·p interpolation between the k-points): 80 s on 4 vCPUs (AMD EPYC)."]}}